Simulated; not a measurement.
{"material": "amorphous SrTiO₃ on AlGaAs₂", "family": "amorphous insulators on silicon, germanium and other cubic channels", "design": {"channel": "AlGaAs2", "host": "Sr", "guest": "Ti", "share": 0.5, "nitrogen": 0}, "what": "one periodic stack of amorphous SrTiO₃ and AlGaAs₂(001), with two interfaces", "formula": "Al24Ga24Sr26Ti26As40O90", "method": "A stack is periodic, with two abrupt interfaces on AlGaAs₂(001), and has no native oxide, interlayer, hydrogen or fixed charge. Both of the channel's faces end in Al and Ga. The insulator has just enough extra anions to take the electrons of the faces' cut bonds. The channel is an unstrained, ordered cell of eight atoms, and not a random alloy. The insulator was melted and quenched between the faces by the learned potential PET-MAD, with every mass set to 25 u, under restraints that keep the channel whole, its back bonds free of anions, the anions apart and the film unpolarised. Then r²SCAN relaxed it for up to about eight steps at one k-point, with the channel's inner planes held, and lined up the two sides by the potentials at their atoms. The insulator's edges are medians over 6 cells of the glass alone, which PET-MAD quenched and r²SCAN relaxed. They are from PBE0 with 1/ε∞ of exact exchange, in one snapshot of PET-MAD's zero-point and 300 K vibrations. The channel's edges are HSE06's at r²SCAN's lattice, with the valence edge raised as spin–orbit coupling raises r²SCAN's. The code is our DFT code, but for the channel's lattice and spin–orbit shift and the glass's ε∞, which are VASP's.", "check_against_measurements": {"summary": "This method failed its check, against internal photoemission from one group on 12 channels and photoemission from seven groups on silicon. Between channels, a change in the insulator's conduction edge over the channel's valence edge was 0.68 eV off (root mean square), where 0.5 was allowed and predicting no change gives 0.70. A change of insulator was 0.69 eV off for electrons, against 0.64, and 0.87 for holes, against 0.92. Without silica, both were about twice as far off as predicting no change. Against internal photoemission, the conduction edges of insulators other than silica lay 0.5 eV too low on silicon, on average, and 0.5 eV too high on germanium. Barriers for holes were 0.7 eV too high on average, and Al₂O₃'s and HfO₂'s on silicon 0.9 to 2.3 eV too high. Nine of the alloy channels weren't compared, SiGe among them. The channel's gap, which the barrier for electrons subtracts, is unchecked, as are the density, the permittivity and the bonds.", "properties": {}}, "caveats": ["The potential feels no long-range field, and it sets where the ions near the interface end up, and so the interface's dipole. Melting eight pairs again in r²SCAN moved their mean barriers by up to 0.7 eV, and the standard errors leave that out.", "A stack has a gap if r²SCAN gives it over 0.3 eV at its one k-point. The others are averaged in, and the mean is unsound if they are the majority.", "By our own rule, a cell is partly crystallised if its cations' strongest Bragg peak is over half a perfect crystal's. Glassy ones have 0.15 to 0.4 of it, and some lie between.", "The hybrid's gaps of these glasses can miss those of real films by about 2 eV either way. Silica's is 9.9 eV against a measured 8.9 (Afanas'ev and Stesmans, 2000)."], "this_stack": {"electron_barrier_ev": 1.074, "hole_barrier_ev": 2.938, "r2scan_gap_at_one_k_point_ev": 1.798}, "mean_of_all_stacks": {"electron_barrier_ev": 1.017, "hole_barrier_ev": 2.995, "percent_with_a_gap": 100.0}, "partly_crystallised": false, "strongest_bragg_peak_of_the_cations": 0.173, "mean_atom_of_the_channel_faces": {"bonds_to_insulator_anions": 2.062, "bonds_to_insulator_cations": 0.125, "bonds_along_the_face": 0.0, "share_with_under_four_bonds": 0.0}, "largest_force_left_ev_angstrom": 0.257, "quench_ps": 14.1, "structure_from_learned_potential": {"lattice_angstrom": [[11.347, 0.0, 0.0], [0.0, 11.347, 0.0], [0.0, 0.0, 33.657]], "sites_fractional": [["Al", 0.0093, 0.9987, 0.4187], ["Ga", 0.2066, 0.2093, 0.4225], ["Al", 0.0288, 0.5231, 0.4235], ["Ga", 0.2484, 0.7166, 0.4182], ["Al", 0.53, 0.0276, 0.4243], ["Ga", 0.7411, 0.2336, 0.4192], ["Al", 0.5408, 0.5404, 0.4414], ["Ga", 0.7878, 0.7901, 0.4223], ["As", 0.1181, 0.3694, 0.3808], ["As", 0.3729, 0.1241, 0.3832], ["As", 0.1319, 0.8656, 0.3794], ["As", 0.3909, 0.6104, 0.3796], ["As", 0.6251, 0.3896, 0.3853], ["As", 0.8794, 0.1237, 0.3782], ["As", 0.6304, 0.8809, 0.3813], ["As", 0.8856, 0.634, 0.3818], ["Al", 0.998, 0.2511, 0.3364], ["Ga", 0.2546, 0.9986, 0.3384], ["Al", 0.0027, 0.7522, 0.3363], ["Ga", 0.253, 0.499, 0.3382], ["Al", 0.5006, 0.2577, 0.3408], ["Ga", 0.75, 0.0009, 0.3368], ["Al", 0.5013, 0.7506, 0.3388], ["Ga", 0.7516, 0.5028, 0.3399], ["As", 0.1246, 0.125, 0.295], ["As", 0.3754, 0.375, 0.295], ["As", 0.1246, 0.625, 0.295], ["As", 0.3754, 0.875, 0.295], ["As", 0.6246, 0.125, 0.295], ["As", 0.8754, 0.375, 0.295], ["As", 0.6246, 0.625, 0.295], ["As", 0.8754, 0.875, 0.295], ["Al", 0.0, 0.0, 0.2529], ["Ga", 0.25, 0.25, 0.2529], ["Al", 0.0, 0.5, 0.2529], ["Ga", 0.25, 0.75, 0.2529], ["Al", 0.5, 0.0, 0.2529], ["Ga", 0.75, 0.25, 0.2529], ["Al", 0.5, 0.5, 0.2529], ["Ga", 0.75, 0.75, 0.2529], ["As", 0.1246, 0.375, 0.2107], ["As", 0.3754, 0.125, 0.2107], ["As", 0.1246, 0.875, 0.2107], ["As", 0.3754, 0.625, 0.2107], ["As", 0.6246, 0.375, 0.2107], ["As", 0.8754, 0.125, 0.2107], ["As", 0.6246, 0.875, 0.2107], ["As", 0.8754, 0.625, 0.2107], ["Al", 0.0, 0.25, 0.1686], ["Ga", 0.25, 0.0, 0.1686], ["Al", 0.0, 0.75, 0.1686], ["Ga", 0.25, 0.5, 0.1686], ["Al", 0.5, 0.25, 0.1686], ["Ga", 0.75, 0.0, 0.1686], ["Al", 0.5, 0.75, 0.1686], ["Ga", 0.75, 0.5, 0.1686], ["As", 0.1246, 0.125, 0.1264], ["As", 0.3754, 0.375, 0.1264], ["As", 0.1246, 0.625, 0.1264], ["As", 0.3754, 0.875, 0.1264], ["As", 0.6246, 0.125, 0.1264], ["As", 0.8754, 0.375, 0.1264], ["As", 0.6246, 0.625, 0.1264], ["As", 0.8754, 0.875, 0.1264], ["Al", 0.0026, 0.9959, 0.0853], ["Ga", 0.2512, 0.2495, 0.0849], ["Al", 0.9982, 0.5035, 0.0835], ["Ga", 0.2507, 0.7485, 0.0842], ["Al", 0.4977, 0.0029, 0.083], ["Ga", 0.7461, 0.2518, 0.0826], ["Al", 0.5071, 0.4929, 0.0826], ["Ga", 0.7514, 0.7491, 0.0842], ["As", 0.1146, 0.3663, 0.0439], ["As", 0.3824, 0.1377, 0.0415], ["As", 0.1206, 0.8668, 0.0419], ["As", 0.3786, 0.6196, 0.0415], ["As", 0.6264, 0.371, 0.0342], ["As", 0.8746, 0.1201, 0.0458], ["As", 0.622, 0.8698, 0.041], ["As", 0.8838, 0.6377, 0.04], ["Al", 0.0126, 0.2157, 0.0016], ["Ga", 0.2332, 0.0183, 0.0086], ["Al", 0.9739, 0.7831, 0.9913], ["Ga", 0.2601, 0.4684, 0.006], ["Al", 0.4737, 0.272, 0.9869], ["Ga", 0.7704, 0.9823, 0.0041], ["Al", 0.5331, 0.7156, 0.9999], ["Ga", 0.7549, 0.5188, 0.9996], ["O", 0.6307, 0.6589, 0.8826], ["O", 0.9935, 0.4037, 0.7188], ["O", 0.2458, 0.2877, 0.4699], ["O", 0.4773, 0.7473, 0.951], ["O", 0.1065, 0.0922, 0.4449], ["Ti", 0.7182, 0.1447, 0.9199], ["O", 0.2337, 0.7993, 0.6586], ["O", 0.8392, 0.5055, 0.9524], ["O", 0.2171, 0.6561, 0.7319], ["O", 0.9066, 0.2556, 0.6204], ["O", 0.9398, 0.2698, 0.9607], ["Ti", 0.0587, 0.2438, 0.6073], ["Ti", 0.9925, 0.4629, 0.7686], ["O", 0.1055, 0.9133, 0.5917], ["O", 0.8032, 0.8343, 0.5503], ["Ti", 0.958, 0.8369, 0.573], ["O", 0.0991, 0.988, 0.7403], ["Sr", 0.0683, 0.2695, 0.845], ["O", 0.8956, 0.1227, 0.7199], ["Ti", 0.8511, 0.8931, 0.498], ["O", 0.6924, 0.0515, 0.9626], ["O", 0.3542, 0.3669, 0.9743], ["O", 0.9481, 0.5048, 0.4666], ["O", 0.2876, 0.9653, 0.8071], ["Ti", 0.3108, 0.1139, 0.635], ["Ti", 0.3051, 0.4695, 0.9194], ["Ti", 0.2668, 0.9946, 0.8592], ["Sr", 0.9255, 0.5101, 0.6045], ["O", 0.6089, 0.9279, 0.6048], ["O", 0.7886, 0.2929, 0.4706], ["O", 0.8833, 0.1218, 0.8044], ["O", 0.4247, 0.4593, 0.4641], ["Sr", 0.2575, 0.1735, 0.9335], ["Sr", 0.5541, 0.2908, 0.488], ["O", 0.9703, 0.6213, 0.7583], ["O", 0.1146, 0.788, 0.854], ["O", 0.9495, 0.4018, 0.8851], ["Ti", 0.5587, 0.6214, 0.9252], ["O", 0.6306, 0.0719, 0.8807], ["O", 0.5271, 0.6917, 0.4497], ["Ti", 0.9993, 0.0971, 0.76], ["Sr", 0.0315, 0.9664, 0.6685], ["O", 0.4673, 0.4942, 0.9123], ["O", 0.2523, 0.5988, 0.8875], ["O", 0.7544, 0.7738, 0.476], ["O", 0.6976, 0.2428, 0.8315], ["O", 0.34, 0.9739, 0.6052], ["O", 0.8633, 0.3891, 0.7939], ["O", 0.38, 0.3769, 0.7325], ["Ti", 0.5105, 0.3161, 0.7663], ["O", 0.6959, 0.8661, 0.6738], ["Sr", 0.6638, 0.6613, 0.536], ["Sr", 0.8327, 0.2125, 0.5426], ["O", 0.7909, 0.0321, 0.5054], ["O", 0.3361, 0.8551, 0.8848], ["O", 0.6161, 0.2056, 0.5477], ["Sr", 0.4907, 0.9741, 0.931], ["O", 0.4796, 0.9593, 0.4677], ["O", 0.9381, 0.8144, 0.708], ["Sr", 0.818, 0.3141, 0.6889], ["O", 0.1158, 0.391, 0.6152], ["Ti", 0.9181, 0.6642, 0.7086], ["Ti", 0.7554, 0.0417, 0.8432], ["Ti", 0.1942, 0.6522, 0.6815], ["O", 0.6324, 0.6124, 0.9777], ["O", 0.1343, 0.07, 0.8767], ["Ti", 0.8626, 0.3665, 0.9272], ["Sr", 0.3089, 0.4924, 0.591], ["Sr", 0.4815, 0.8794, 0.6659], ["O", 0.5348, 0.5109, 0.5954], ["O", 0.5066, 0.407, 0.8101], ["O", 0.3723, 0.0759, 0.6818], ["O", 0.2647, 0.7128, 0.5768], ["O", 0.808, 0.8978, 0.8614], ["Sr", 0.7634, 0.9376, 0.7363], ["Sr", 0.1372, 0.6823, 0.5153], ["Ti", 0.2612, 0.7348, 0.8584], ["Sr", 0.4923, 0.8618, 0.8042], ["O", 0.2424, 0.4917, 0.5207], ["O", 0.1041, 0.2095, 0.7688], ["Sr", 0.1471, 0.0568, 0.5157], ["O", 0.2097, 0.5367, 0.9589], ["O", 0.8795, 0.8946, 0.9778], ["Ti", 0.4478, 0.801, 0.4778], ["Sr", 0.501, 0.2604, 0.8677], ["O", 0.5159, 0.5614, 0.7465], ["Sr", 0.1054, 0.7999, 0.7775], ["O", 0.1185, 0.4465, 0.7988], ["O", 0.0546, 0.1918, 0.5568], ["O", 0.6713, 0.2809, 0.7487], ["O", 0.682, 0.7148, 0.7872], ["O", 0.0442, 0.754, 0.9469], ["Ti", 0.4478, 0.5028, 0.6976], ["Sr", 0.0097, 0.6079, 0.8943], ["Ti", 0.267, 0.4477, 0.472], ["O", 0.286, 0.7755, 0.469], ["Ti", 0.7804, 0.2503, 0.7894], ["O", 0.7442, 0.4495, 0.6371], ["O", 0.4964, 0.7901, 0.5267], ["O", 0.368, 0.2466, 0.6152], ["O", 0.2999, 0.9669, 0.9622], ["Sr", 0.6999, 0.5211, 0.8292], ["O", 0.3291, 0.7138, 0.8115], ["O", 0.0375, 0.6146, 0.6708], ["O", 0.009, 0.8854, 0.5193], ["O", 0.7113, 0.3078, 0.9173], ["O", 0.4924, 0.1927, 0.9439], ["O", 0.7111, 0.6826, 0.612], ["Ti", 0.8096, 0.7832, 0.8193], ["Sr", 0.5748, 0.2964, 0.6087], ["Ti", 0.8099, 0.4464, 0.4858], ["O", 0.8883, 0.8995, 0.6197], ["O", 0.1226, 0.122, 0.9867], ["O", 0.5436, 0.4129, 0.6723], ["O", 0.6732, 0.9854, 0.8027], ["O", 0.6158, 0.1455, 0.439], ["O", 0.5316, 0.6438, 0.6763], ["O", 0.5412, 0.8237, 0.7351], ["Sr", 0.1796, 0.3488, 0.6897], ["O", 0.1668, 0.5756, 0.4438], ["Sr", 0.593, 0.9915, 0.5376], ["O", 0.9968, 0.688, 0.5729], ["Ti", 0.6145, 0.6828, 0.7329], ["O", 0.9096, 0.902, 0.4416], ["Ti", 0.7308, 0.8471, 0.6234], ["Sr", 0.2885, 0.0975, 0.7514], ["Ti", 0.2407, 0.841, 0.6047], ["Ti", 0.6281, 0.5588, 0.6357], ["O", 0.6589, 0.5046, 0.4759], ["O", 0.8223, 0.4451, 0.5381], ["Sr", 0.9773, 0.9394, 0.9073], ["O", 0.2579, 0.3484, 0.8909], ["O", 0.8704, 0.6552, 0.8407], ["O", 0.9027, 0.8626, 0.7874], ["O", 0.3765, 0.0906, 0.8766], ["Sr", 0.2543, 0.7595, 0.9567], ["O", 0.4541, 0.1862, 0.7841], ["O", 0.2991, 0.5283, 0.6678], ["O", 0.8505, 0.1131, 0.893], ["O", 0.149, 0.1525, 0.6458], ["Sr", 0.3196, 0.5182, 0.7888], ["O", 0.7584, 0.6317, 0.7091]]}, "structure_after_r2scan": {"lattice_angstrom": [[11.347, 0.0, 0.0], [0.0, 11.347, 0.0], [0.0, 0.0, 33.657]], "sites_fractional": [["Al", 0.0052, 0.9967, 0.4168], ["Ga", 0.2052, 0.2055, 0.4219], ["Al", 0.0244, 0.5205, 0.4222], ["Ga", 0.243, 0.7174, 0.4191], ["Al", 0.5267, 0.0228, 0.4241], ["Ga", 0.7361, 0.2315, 0.4177], ["Al", 0.5289, 0.5415, 0.4397], ["Ga", 0.7877, 0.7849, 0.4203], ["As", 0.1184, 0.3669, 0.3808], ["As", 0.3709, 0.1211, 0.3829], ["As", 0.1307, 0.8635, 0.3789], ["As", 0.3896, 0.6154, 0.3804], ["As", 0.621, 0.3875, 0.3842], ["As", 0.8761, 0.1236, 0.3776], ["As", 0.6298, 0.8783, 0.3811], ["As", 0.8837, 0.6306, 0.3803], ["Al", 0.9971, 0.25, 0.3361], ["Ga", 0.253, 0.9973, 0.3379], ["Al", 0.0017, 0.7509, 0.3358], ["Ga", 0.2532, 0.4983, 0.3386], ["Al", 0.4987, 0.255, 0.3404], ["Ga", 0.7488, 0.9994, 0.3364], ["Al", 0.5013, 0.7511, 0.3383], ["Ga", 0.7493, 0.4998, 0.3391], ["As", 0.1246, 0.125, 0.295], ["As", 0.3754, 0.375, 0.295], ["As", 0.1246, 0.625, 0.295], ["As", 0.3754, 0.875, 0.295], ["As", 0.6246, 0.125, 0.295], ["As", 0.8754, 0.375, 0.295], ["As", 0.6246, 0.625, 0.295], ["As", 0.8754, 0.875, 0.295], ["Al", 0.0, 0.0, 0.2529], ["Ga", 0.25, 0.25, 0.2529], ["Al", 0.0, 0.5, 0.2529], ["Ga", 0.25, 0.75, 0.2529], ["Al", 0.5, 0.0, 0.2529], ["Ga", 0.75, 0.25, 0.2529], ["Al", 0.5, 0.5, 0.2529], ["Ga", 0.75, 0.75, 0.2529], ["As", 0.1246, 0.375, 0.2107], ["As", 0.3754, 0.125, 0.2107], ["As", 0.1246, 0.875, 0.2107], ["As", 0.3754, 0.625, 0.2107], ["As", 0.6246, 0.375, 0.2107], ["As", 0.8754, 0.125, 0.2107], ["As", 0.6246, 0.875, 0.2107], ["As", 0.8754, 0.625, 0.2107], ["Al", 0.0, 0.25, 0.1686], ["Ga", 0.25, 0.0, 0.1686], ["Al", 0.0, 0.75, 0.1686], ["Ga", 0.25, 0.5, 0.1686], ["Al", 0.5, 0.25, 0.1686], ["Ga", 0.75, 0.0, 0.1686], ["Al", 0.5, 0.75, 0.1686], ["Ga", 0.75, 0.5, 0.1686], ["As", 0.1246, 0.125, 0.1264], ["As", 0.3754, 0.375, 0.1264], ["As", 0.1246, 0.625, 0.1264], ["As", 0.3754, 0.875, 0.1264], ["As", 0.6246, 0.125, 0.1264], ["As", 0.8754, 0.375, 0.1264], ["As", 0.6246, 0.625, 0.1264], ["As", 0.8754, 0.875, 0.1264], ["Al", 0.0025, 0.996, 0.0846], ["Ga", 0.2505, 0.2497, 0.0851], ["Al", 0.9988, 0.5019, 0.083], ["Ga", 0.2521, 0.7464, 0.0841], ["Al", 0.4977, 0.0008, 0.0831], ["Ga", 0.7458, 0.253, 0.0833], ["Al", 0.5076, 0.4932, 0.0824], ["Ga", 0.7509, 0.7486, 0.0838], ["As", 0.1162, 0.3644, 0.0427], ["As", 0.3795, 0.1342, 0.0418], ["As", 0.1196, 0.8617, 0.0417], ["As", 0.3792, 0.6177, 0.0406], ["As", 0.6266, 0.3699, 0.0342], ["As", 0.8753, 0.1254, 0.0454], ["As", 0.6169, 0.8667, 0.0399], ["As", 0.882, 0.6344, 0.0396], ["Al", 0.0156, 0.2161, 0.9997], ["Ga", 0.2321, 0.0125, 0.0083], ["Al", 0.9706, 0.779, 0.9912], ["Ga", 0.2659, 0.4631, 0.0052], ["Al", 0.4738, 0.267, 0.9898], ["Ga", 0.7658, 0.985, 0.0067], ["Al", 0.5303, 0.7101, 0.9976], ["Ga", 0.7545, 0.5155, 0.9979], ["O", 0.6188, 0.6542, 0.8798], ["O", 0.9847, 0.3879, 0.7155], ["O", 0.2454, 0.2808, 0.4699], ["O", 0.4728, 0.7401, 0.9485], ["O", 0.1024, 0.0894, 0.4432], ["Ti", 0.6726, 0.1685, 0.9263], ["O", 0.2194, 0.798, 0.6556], ["O", 0.8491, 0.5023, 0.953], ["O", 0.2019, 0.6555, 0.7286], ["O", 0.8911, 0.2424, 0.6179], ["O", 0.9573, 0.2656, 0.9554], ["Ti", 0.042, 0.239, 0.6038], ["Ti", 0.9775, 0.4559, 0.7638], ["O", 0.0764, 0.9083, 0.593], ["O", 0.7841, 0.8339, 0.5474], ["Ti", 0.9334, 0.8281, 0.572], ["O", 0.0882, 0.9801, 0.7342], ["Sr", 0.0612, 0.2733, 0.845], ["O", 0.8825, 0.1051, 0.7174], ["Ti", 0.8427, 0.8905, 0.4955], ["O", 0.7114, 0.053, 0.9601], ["O", 0.3534, 0.3538, 0.9744], ["O", 0.944, 0.5067, 0.4657], ["O", 0.2714, 0.9593, 0.8076], ["Ti", 0.29, 0.1129, 0.6316], ["Ti", 0.2945, 0.4695, 0.9162], ["Ti", 0.2482, 0.993, 0.8596], ["Sr", 0.9037, 0.5053, 0.602], ["O", 0.5991, 0.9222, 0.6085], ["O", 0.7851, 0.2921, 0.4686], ["O", 0.8453, 0.1359, 0.8014], ["O", 0.4162, 0.456, 0.4626], ["Sr", 0.2547, 0.1724, 0.9344], ["Sr", 0.5433, 0.2861, 0.485], ["O", 0.9501, 0.6132, 0.754], ["O", 0.1033, 0.7505, 0.8411], ["O", 0.9358, 0.4128, 0.8817], ["Ti", 0.5536, 0.6125, 0.923], ["O", 0.6101, 0.0871, 0.8822], ["O", 0.5153, 0.6881, 0.4564], ["Ti", 0.9766, 0.068, 0.7604], ["Sr", 0.0043, 0.9682, 0.6674], ["O", 0.4555, 0.4903, 0.9105], ["O", 0.2381, 0.5946, 0.8859], ["O", 0.7538, 0.765, 0.4737], ["O", 0.6692, 0.2468, 0.8302], ["O", 0.3152, 0.974, 0.6008], ["O", 0.8384, 0.4034, 0.7894], ["O", 0.3655, 0.3847, 0.7272], ["Ti", 0.4904, 0.3166, 0.7593], ["O", 0.6661, 0.8287, 0.6787], ["Sr", 0.6474, 0.6573, 0.5305], ["Sr", 0.8204, 0.2109, 0.5388], ["O", 0.7816, 0.0298, 0.5024], ["O", 0.3002, 0.8518, 0.8858], ["O", 0.6042, 0.1988, 0.5453], ["Sr", 0.4815, 0.9586, 0.9261], ["O", 0.475, 0.9569, 0.4678], ["O", 0.9056, 0.8137, 0.708], ["Sr", 0.8077, 0.3039, 0.6859], ["O", 0.0963, 0.388, 0.6118], ["Ti", 0.8931, 0.6618, 0.7048], ["Ti", 0.7472, 0.0816, 0.8501], ["Ti", 0.1747, 0.6525, 0.678], ["O", 0.6304, 0.607, 0.9755], ["O", 0.1205, 0.0719, 0.8789], ["Ti", 0.8636, 0.3647, 0.9258], ["Sr", 0.2931, 0.4918, 0.5876], ["Sr", 0.4486, 0.8771, 0.6616], ["O", 0.5196, 0.501, 0.589], ["O", 0.4955, 0.4141, 0.8006], ["O", 0.3504, 0.0776, 0.6786], ["O", 0.2383, 0.7123, 0.5734], ["O", 0.8367, 0.9427, 0.8635], ["Sr", 0.733, 0.9467, 0.7351], ["Sr", 0.113, 0.6737, 0.5117], ["Ti", 0.2508, 0.7256, 0.8545], ["Sr", 0.4768, 0.8655, 0.799], ["O", 0.2294, 0.4883, 0.5183], ["O", 0.0792, 0.1761, 0.7781], ["Sr", 0.1351, 0.0495, 0.5132], ["O", 0.2151, 0.5345, 0.959], ["O", 0.8746, 0.8922, 0.9825], ["Ti", 0.4328, 0.8027, 0.4805], ["Sr", 0.468, 0.2612, 0.8562], ["O", 0.5051, 0.5801, 0.738], ["Sr", 0.0795, 0.7917, 0.7712], ["O", 0.1059, 0.4386, 0.7929], ["O", 0.0403, 0.1857, 0.5537], ["O", 0.6521, 0.2714, 0.7441], ["O", 0.682, 0.7425, 0.7682], ["O", 0.0336, 0.7591, 0.9449], ["Ti", 0.4333, 0.5173, 0.6921], ["Sr", 0.9734, 0.6296, 0.889], ["Ti", 0.2588, 0.4421, 0.4702], ["O", 0.271, 0.7788, 0.4705], ["Ti", 0.7548, 0.2634, 0.788], ["O", 0.7222, 0.4301, 0.6309], ["O", 0.4814, 0.7952, 0.5296], ["O", 0.3466, 0.2475, 0.6126], ["O", 0.3037, 0.9646, 0.9624], ["Sr", 0.6848, 0.5663, 0.8132], ["O", 0.3483, 0.7025, 0.8139], ["O", 0.0178, 0.6177, 0.6682], ["O", 0.9949, 0.8795, 0.5195], ["O", 0.7025, 0.327, 0.9271], ["O", 0.5101, 0.1851, 0.9473], ["O", 0.6986, 0.6694, 0.6074], ["Ti", 0.8049, 0.8493, 0.82], ["Sr", 0.5568, 0.2881, 0.6055], ["Ti", 0.8029, 0.4462, 0.4831], ["O", 0.8615, 0.8776, 0.6214], ["O", 0.1151, 0.109, 0.985], ["O", 0.5252, 0.4196, 0.6674], ["O", 0.6733, 0.9541, 0.8123], ["O", 0.6121, 0.1422, 0.4373], ["O", 0.5046, 0.6476, 0.665], ["O", 0.4998, 0.8345, 0.7296], ["Sr", 0.1726, 0.3479, 0.6833], ["O", 0.1626, 0.5738, 0.442], ["Sr", 0.5918, 0.9843, 0.539], ["O", 0.9729, 0.6803, 0.5695], ["Ti", 0.6018, 0.7074, 0.7217], ["O", 0.9065, 0.899, 0.44], ["Ti", 0.7086, 0.825, 0.6266], ["Sr", 0.2635, 0.0899, 0.7512], ["Ti", 0.2159, 0.8397, 0.6018], ["Ti", 0.6099, 0.5447, 0.6304], ["O", 0.6518, 0.5019, 0.4721], ["O", 0.8106, 0.4421, 0.5354], ["Sr", 0.9538, 0.9943, 0.9218], ["O", 0.2527, 0.3414, 0.8885], ["O", 0.8343, 0.7033, 0.8366], ["O", 0.9076, 0.9167, 0.7839], ["O", 0.3636, 0.0842, 0.877], ["Sr", 0.2436, 0.757, 0.9538], ["O", 0.4282, 0.193, 0.7821], ["O", 0.2774, 0.5311, 0.6632], ["O", 0.821, 0.1559, 0.8919], ["O", 0.1301, 0.1499, 0.6427], ["Sr", 0.3045, 0.524, 0.7816], ["O", 0.7423, 0.6124, 0.6978]]}, "definitions": "The barrier for holes is the channel's valence edge less the insulator's, and that for electrons is the insulator's conduction edge less the channel's. By our own rule, the glass's valence edge passes over one filled level for every 20 anions, which in oxides usually puts it 0.2 to 0.7 eV under the highest, and with nitrogen can put it further. Its conduction edge passes over up to as many empty levels that are spread over fewer than ten atoms.", "run_times": ["r²SCAN and HSE06 on the channel's crystal in our DFT code (8 atoms): 41 s on 16 vCPUs (AMD EPYC).", "melt, quench and vibrations of the glass with PET-MAD, 6 runs (105 atoms): 3,037 to 3,179 s each on 4 vCPUs (AMD EPYC).", "r²SCAN relaxation of the glass in our DFT code, 6 runs (105 atoms): 158 to 1,038 s each on 16 vCPUs (AMD EPYC, Intel Xeon).", "levels of the glass in our DFT code, once with HSE06 and twice with dielectric-dependent PBE0, 6 runs (105 atoms): 430 to 1,844 s each on 16 vCPUs (AMD EPYC, Intel Xeon).", "melt and quench of the insulator on the channel with PET-MAD, 10 runs (230 atoms): 1,065 to 1,480 s each on 16 vCPUs (AMD EPYC).", "r²SCAN relaxation of the stack in our DFT code, 10 runs (230 atoms): 294 to 500 s each on 16 vCPUs (AMD EPYC, Intel Xeon)."]}